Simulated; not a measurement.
{"series": "The ions of ZrCp₃₋ₙClₙ, in the gas", "what_changes": "the number of Cp ligands that Cl replaces, n", "about": "These values are gathered from the members' own records, and the series may have further members that aren't given here. A pair of members is compared in the methods that have both. The methods disagree on it if two put it in opposite orders, each by more than any stated margin, and it's otherwise too close to tell if one is within that margin. Signs are counted likewise. A percentage is null where the mean size is within the margin. Agreement between methods doesn't show that they're right.", "quantities": [{"quantity": "the vertical ionisation energy, in eV", "methods_and_checks": ["Single points in PySCF, in a triple-zeta basis with diffuse functions (quadruple zeta for CCSD(T)), on ωB97X-D3(BJ) structures, with a shared spin–orbit shift and, unless the value is vertical, zero-point energy. A member may never have been made. The check that follows covers only the members that are marked as within it. On 24 measured vertical ionisation energies of transition metals' compounds (d⁰ and d¹⁰ halides and oxides, metallocenes and two carbonyls), ωB97M-V is off by a mean of 0.22 eV (2.3%), which passes the limit of 5% that was set beforehand, as do its trends."], "members": [{"member": "ZrCp2Cl", "ωB97M-V": 6.11, "PBE0-D3(BJ)": 6.1, "r²SCAN-D4": 6.14, "B2GP-PLYP-D3(BJ)": 6.04}, {"member": "ZrCpCl2", "ωB97M-V": 6.97, "PBE0-D3(BJ)": 6.95, "r²SCAN-D4": 6.95, "B2GP-PLYP-D3(BJ)": 6.91, "CCSD(T)": 6.99}, {"member": "ZrCl3", "note": "It's within the check.", "ωB97M-V": 8.09, "PBE0-D3(BJ)": 8.06, "r²SCAN-D4": 8.0, "B2GP-PLYP-D3(BJ)": 8.03, "CCSD(T)": 8.08}], "agreement": {"margin": 0.05, "all methods": {"on_each_member's_sign": {"agree": 3, "disagree": 0}, "on_each_pair's_order": {"agree": 3, "disagree": 0}}, "PBE0-D3(BJ) against ωB97M-V": {"on_each_member's_sign": {"agree": 3, "disagree": 0}, "on_each_pair's_order": {"agree": 3, "disagree": 0}, "mean_difference": -0.02, "mean_absolute_difference_as_percent_of_the_mean_size": 0.3, "mean_absolute_difference_in_changes_between_members_as_percent_of_their_mean_size": 1.0}, "r²SCAN-D4 against ωB97M-V": {"on_each_member's_sign": {"agree": 3, "disagree": 0}, "on_each_pair's_order": {"agree": 3, "disagree": 0}, "mean_difference": -0.0267, "mean_absolute_difference_as_percent_of_the_mean_size": 0.7, "mean_absolute_difference_in_changes_between_members_as_percent_of_their_mean_size": 6.1}, "B2GP-PLYP-D3(BJ) against ωB97M-V": {"on_each_member's_sign": {"agree": 3, "disagree": 0}, "on_each_pair's_order": {"agree": 3, "disagree": 0}, "mean_difference": -0.0633, "mean_absolute_difference_as_percent_of_the_mean_size": 0.9, "mean_absolute_difference_in_changes_between_members_as_percent_of_their_mean_size": 0.5}, "CCSD(T) against ωB97M-V": {"on_each_member's_sign": {"agree": 2, "disagree": 0}, "on_each_pair's_order": {"agree": 1, "disagree": 0}, "mean_difference": 0.005, "mean_absolute_difference_as_percent_of_the_mean_size": 0.2, "mean_absolute_difference_in_changes_between_members_as_percent_of_their_mean_size": 2.7}}}, {"quantity": "the adiabatic ionisation energy, in eV", "methods_and_checks": ["Single points in PySCF, in a triple-zeta basis with diffuse functions (quadruple zeta for CCSD(T)), on ωB97X-D3(BJ) structures, with a shared spin–orbit shift and, unless the value is vertical, zero-point energy. A member may never have been made. Each ion has the lowest form that any start reached. Other isomers weren't searched for, and may lie lower. The check that follows covers only the members that are marked as within it. On 23 measured adiabatic ionisation energies of transition metals' compounds (small oxides, carbonyls, Cp compounds and three monofluorides), ωB97M-V is off by a mean of 0.22 eV (2.9%), which passes the limit of 5% that was set beforehand, as do its trends."], "members": [{"member": "ZrCp2Cl", "ωB97M-V": 6.11, "PBE0-D3(BJ)": 6.09, "r²SCAN-D4": 6.14, "B2GP-PLYP-D3(BJ)": 6.04}, {"member": "ZrCpCl2", "ωB97M-V": 6.91, "PBE0-D3(BJ)": 6.87, "r²SCAN-D4": 6.89, "B2GP-PLYP-D3(BJ)": 6.85, "CCSD(T)": 6.93}, {"member": "ZrCl3", "ωB97M-V": 7.89, "PBE0-D3(BJ)": 7.81, "r²SCAN-D4": 7.77, "B2GP-PLYP-D3(BJ)": 7.83, "CCSD(T)": 7.88}], "agreement": {"margin": 0.05, "all methods": {"on_each_member's_sign": {"agree": 3, "disagree": 0}, "on_each_pair's_order": {"agree": 3, "disagree": 0}}, "PBE0-D3(BJ) against ωB97M-V": {"on_each_member's_sign": {"agree": 3, "disagree": 0}, "on_each_pair's_order": {"agree": 3, "disagree": 0}, "mean_difference": -0.0467, "mean_absolute_difference_as_percent_of_the_mean_size": 0.7, "mean_absolute_difference_in_changes_between_members_as_percent_of_their_mean_size": 3.4}, "r²SCAN-D4 against ωB97M-V": {"on_each_member's_sign": {"agree": 3, "disagree": 0}, "on_each_pair's_order": {"agree": 3, "disagree": 0}, "mean_difference": -0.0367, "mean_absolute_difference_as_percent_of_the_mean_size": 0.8, "mean_absolute_difference_in_changes_between_members_as_percent_of_their_mean_size": 8.4}, "B2GP-PLYP-D3(BJ) against ωB97M-V": {"on_each_member's_sign": {"agree": 3, "disagree": 0}, "on_each_pair's_order": {"agree": 3, "disagree": 0}, "mean_difference": -0.0633, "mean_absolute_difference_as_percent_of_the_mean_size": 0.9, "mean_absolute_difference_in_changes_between_members_as_percent_of_their_mean_size": 0.6}, "CCSD(T) against ωB97M-V": {"on_each_member's_sign": {"agree": 2, "disagree": 0}, "on_each_pair's_order": {"agree": 1, "disagree": 0}, "mean_difference": 0.005, "mean_absolute_difference_as_percent_of_the_mean_size": 0.2, "mean_absolute_difference_in_changes_between_members_as_percent_of_their_mean_size": 3.1}}}, {"quantity": "the adiabatic electron affinity, in eV", "methods_and_checks": ["Single points in PySCF, in a triple-zeta basis with diffuse functions (quadruple zeta for CCSD(T)), on ωB97X-D3(BJ) structures, with a shared spin–orbit shift and, unless the value is vertical, zero-point energy. A member may never have been made. Each ion has the lowest form that any start reached. Other isomers weren't searched for, and may lie lower. The check that follows covers only the members that are marked as within it. On 36 measured adiabatic electron affinities of transition metals' compounds (mostly oxides and carbonyls, with only two halides), ωB97M-V is off by a mean of 0.20 eV (9.8%), which passes the limit of 12% that was set beforehand, as do its trends."], "members": [{"member": "ZrCp2Cl", "note": "The methods disagree on the spin of ZrCp2Cl⁻: the triplet is lower in PBE0-D3(BJ) and r²SCAN-D4, by up to 0.03 eV. The relaxed ZrCp2Cl⁻ is taken as the singlet in every method.", "ωB97M-V": 0.48, "PBE0-D3(BJ)": 0.45, "r²SCAN-D4": 0.48, "B2GP-PLYP-D3(BJ)": 0.55}, {"member": "ZrCpCl2", "note": "The singlet of ZrCpCl2⁻ lies too close to its triplet to be sure of its spin.", "ωB97M-V": 0.92, "PBE0-D3(BJ)": 0.97, "r²SCAN-D4": 0.98, "B2GP-PLYP-D3(BJ)": 0.85, "CCSD(T)": 0.9}, {"member": "ZrCl3", "note": "The methods disagree on the spin of ZrCl3⁻: the triplet is lower in PBE0-D3(BJ), by up to 0.02 eV. The relaxed ZrCl3⁻ is taken as the singlet in every method. In the reference determinant of B2GP-PLYP-D3(BJ), ZrCl3⁻ is a mixture of spins (⟨S²⟩ is 0.62, against 0.00 for a pure singlet), which makes B2GP-PLYP-D3(BJ) less sure.", "ωB97M-V": 1.42, "PBE0-D3(BJ)": 1.29, "r²SCAN-D4": 1.28, "B2GP-PLYP-D3(BJ)": 1.3, "CCSD(T)": 1.45}], "agreement": {"margin": 0.05, "all methods": {"on_each_member's_sign": {"agree": 3, "disagree": 0}, "on_each_pair's_order": {"agree": 3, "disagree": 0}}, "PBE0-D3(BJ) against ωB97M-V": {"on_each_member's_sign": {"agree": 3, "disagree": 0}, "on_each_pair's_order": {"agree": 3, "disagree": 0}, "mean_difference": -0.0367, "mean_absolute_difference_as_percent_of_the_mean_size": 7.4, "mean_absolute_difference_in_changes_between_members_as_percent_of_their_mean_size": 19.1}, "r²SCAN-D4 against ωB97M-V": {"on_each_member's_sign": {"agree": 3, "disagree": 0}, "on_each_pair's_order": {"agree": 3, "disagree": 0}, "mean_difference": -0.0267, "mean_absolute_difference_as_percent_of_the_mean_size": 7.1, "mean_absolute_difference_in_changes_between_members_as_percent_of_their_mean_size": 21.3}, "B2GP-PLYP-D3(BJ) against ωB97M-V": {"on_each_member's_sign": {"agree": 3, "disagree": 0}, "on_each_pair's_order": {"agree": 3, "disagree": 0}, "mean_difference": -0.04, "mean_absolute_difference_as_percent_of_the_mean_size": 9.2, "mean_absolute_difference_in_changes_between_members_as_percent_of_their_mean_size": 20.2}, "CCSD(T) against ωB97M-V": {"on_each_member's_sign": {"agree": 2, "disagree": 0}, "on_each_pair's_order": {"agree": 1, "disagree": 0}, "mean_difference": 0.005, "mean_absolute_difference_as_percent_of_the_mean_size": 2.1, "mean_absolute_difference_in_changes_between_members_as_percent_of_their_mean_size": 10.0}}}, {"quantity": "the peak of the total cross section for ionisation by electrons, in Å²", "methods_and_checks": ["The binary-encounter-Bethe (BEB) model, on PySCF's Hartree–Fock orbitals with its threshold moved to DFT's ionisation energy, or on G₀W₀'s levels from ωB97X-D3(BJ). Both have core potentials beyond Ne. On 1 measured peak cross section of a transition metal's compound, BEB on Hartree–Fock's levels is off by 0.30 Å² (2.0%), but that is too few to judge."], "members": [{"member": "ZrCp2Cl", "BEB on Hartree–Fock's levels": 29.1, "BEB on G₀W₀'s levels": 33.1}, {"member": "ZrCpCl2", "BEB on Hartree–Fock's levels": 20.7, "BEB on G₀W₀'s levels": 23.4}, {"member": "ZrCl3", "BEB on Hartree–Fock's levels": 13.1, "BEB on G₀W₀'s levels": 14.7}], "agreement": {"BEB on G₀W₀'s levels against BEB on Hartree–Fock's levels": {"on_each_member's_sign": {"agree": 3, "disagree": 0}, "on_each_pair's_order": {"agree": 3, "disagree": 0}, "mean_difference": 2.77, "mean_absolute_difference_as_percent_of_the_mean_size": 13.2, "mean_absolute_difference_in_changes_between_members_as_percent_of_their_mean_size": 15.0}}}, {"quantity": "the mean static electronic polarisability, in Å³", "methods_and_checks": ["ωB97M-V without its VV10 term, in PySCF, with all electrons in x2c-TZVPPall and diffuse functions. The polarisability is the electronic part alone, from the dipole in small static fields. The check that follows covers only the members that are marked as within it. On 16 measured polarisabilities (of hydrides, halides, three metallocenes and OsO4), ωB97M-V is off by a mean of 0.31 Å³ (3.6%), which passes the limit of 6% that was set beforehand, as do its trends."], "members": [{"member": "ZrCp2Cl", "ωB97M-V": 22.9}, {"member": "ZrCpCl2", "ωB97M-V": 17.8}, {"member": "ZrCl3", "ωB97M-V": 12.7}]}]}